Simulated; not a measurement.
{"formula": "Ni(NO3)2·4H2O", "space_group": "P-1", "property": "refractive index and optical absorption", "method": {"name": "r²SCAN+U+rVV10 by independent particles, moved to HSE06's gap, without excitons, local fields, phonons or spin–orbit coupling", "program": "dft", "known_error": "We have no test on magnets, and in our tests on 54 other crystals with direct gaps over 1.2 eV, it missed the refractive index measured below the gap by 3% on average."}, "notes": ["In a magnet one shift for all transitions is crude, and those within an ion's own shell, which colour many such crystals, are missing.", "The nitrate ion also absorbs light near 4.1 eV, by an excitation within the ion, which a band gap leaves out (in water at 303 nm: Holliman et al., 2017, Sci. Rep. 7, 11105).", "The onsets share the error of HSE06's gap. In our tests on 44 magnetic insulators of 3d metals, HSE06 missed the measured gap, mostly an edge of absorption, by 0.7 eV on average, and was usually too wide.", "Coordinates of k are in the reciprocal axes of the conventional cell.", "The remaining notes are on the crystal's structure and ground state.", "In our tests on oxides of divalent Mn or Ni, the gap in r²SCAN with a U was mostly too narrow, by up to 1.8 eV.", "r²SCAN+U+rVV10 can choose the wrong magnetic order, or give one to a crystal that really has none."], "caution": "The crystal's structure or ground state is in some doubt; see the notes after the results.", "structure": {"cell": {"a": 5.404, "b": 7.4, "c": 9.986, "alpha": 67.76, "beta": 78.6, "gamma": 78.42}, "sites": [["N", "2i", 0.1697, 0.2797, 0.0994], ["N", "2i", 0.3472, 0.2039, 0.4109], ["H", "2i", 0.0552, 0.7054, 0.4555], ["H", "2i", 0.2625, 0.3084, 0.7545], ["H", "2i", 0.2262, 0.7249, 0.2178], ["H", "2i", 0.2451, 0.6219, 0.1021], ["H", "2i", 0.2405, 0.8602, 0.4106], ["H", "2i", 0.3038, 0.9401, 0.7716], ["H", "2i", 0.2126, 0.5273, 0.7508], ["H", "2i", 0.4562, 0.9734, 0.8736], ["Ni", "1a", 0, 0, 0], ["Ni", "1h", 0.5, 0.5, 0.5], ["O", "2i", 0.0599, 0.666, 0.8746], ["O", "2i", 0.1588, 0.7327, 0.1318], ["O", "2i", 0.188, 0.1212, 0.391], ["O", "2i", 0.2275, 0.7325, 0.4063], ["O", "2i", 0.2397, 0.1199, 0.0696], ["O", "2i", 0.2637, 0.3305, 0.4753], ["O", "2i", 0.296, 0.0213, 0.8304], ["O", "2i", 0.3393, 0.3678, 0.1011], ["O", "2i", 0.3261, 0.4351, 0.7103], ["O", "2i", 0.4218, 0.8292, 0.626]], "relaxed_in": "r²SCAN+U+rVV10 (U = 2.4 eV on Ni)", "starting_structure": "a calculated one from the Materials Project"}, "values": {"refractive_index_at_long_wavelengths": 1.61, "electronic_permittivity": 2.58, "refractive_index_at_589_nm": 1.63, "refractive_index_at_589_nm_by_polarisation": {"at 40° from c": 1.46, "at 43° from b": 1.69, "at 26° from a": 1.72}, "birefringence_at_long_wavelengths": 0.246, "birefringence_at_589_nm": 0.264, "abbe_number": 45, "onset_of_direct_absorption_at_1_per_μm_eV": 5.64, "onset_above_band_gap_eV": 0.46, "onset_of_direct_absorption_at_10_per_μm_eV": 6.31, "direct_absorption_at_589_nm_per_μm": 0, "efficiency_of_an_ideal_solar_cell_0.5_μm_thick_by_direct_absorption_percent": 0.0}, "ground_state": {"method": "r²SCAN+U+rVV10", "program": "dft", "energy_above_hull_meV_per_atom": 0, "magnetic_order": "ferromagnetic", "kind_of_order_is_decided_in_this_method": false}, "notes_on_the_results": {"notes": ["Every transition is moved up by 1.44 eV, which makes the least direct gap 5.30 eV, as in HSE06. The band gap in HSE06 is 5.18 eV, and without phonons nothing is absorbed between the two.", "The transition across r²SCAN+U+rVV10's least direct gap, at the zone-boundary point k = (0, 0.5, 0.5), is forbidden or nearly so: its Kane energy 2|p|²/m is under 0.01 eV. The first transition at that point whose mean Kane energy is 1 eV or more lies 1.43 eV higher.", "Direct absorption that is under 1 per μm, but can still matter in a thick piece, begins at the least direct gap of 5.30 eV.", "Some polarisation reaches 1 per μm at 5.43 eV, and at 5.72 eV all of them do, a spread of 0.29 eV. The first polarisation lies at 38° from b and the last at 55° from c, 73° apart. In between, the strongest absorption falls back to 0.69 per μm, at 5.54 eV.", "Up to 12 eV, the mean ε₂, smoothed by 0.1 eV, has peaks of 3.9 at 7.1 eV and 0.51 at 8.9 eV.", "The remaining notes are on the crystal's structure and ground state.", "The magnetic order is undecided, since the lowest states are too close to rank with confidence.", "The gap depends on the order: in r²SCAN+U+rVV10 and on the same k-points, another state, with opposed spins and no net moment, has a gap that is 0.10 eV wider."]}, "run_times": {"this_property": ["HSE06 single point with band energies (42 atoms, 18 k-points, bands at 8 k-points, spin-polarised): 60 s on 16 vCPUs (AMD EPYC).", "r²SCAN+U+rVV10 single point with independent-particle optics (42 atoms, 120 k-points, 202 bands, k·p interpolation between the k-points, spin-polarised): 2.0 min on 16 vCPUs (AMD EPYC).", "r²SCAN+U+rVV10 single point with independent-particle optics (42 atoms, 120 k-points, 1 k-point for the optics, 71 empty bands, spin-polarised): 2.6 min on 16 vCPUs (AMD EPYC).", "Together these used 89 vCPU-minutes."]}}